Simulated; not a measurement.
{"material": "amorphous Sn₆₄In₁₇Si₁₀W₉ oxide", "nominal_atomic_percent": {"In": 5.66, "O": 66.72, "Si": 3.33, "Sn": 21.3, "W": 3.0}, "how_its_cells_were_made": "The learned potential PET-MAD-S 1.6 cooled 6 melts of about 99 atoms (starting temperature 3100 to 3500 K) at 69 to 77 K/ps, with its pressure corrected to DFT's, to 45% of their starting temperature, and then to 300 K in a few ps. VASP, in r²SCAN+rVV10 without spin, then relaxed each glass's atoms and volume at 0 K. Springs kept the hot anions from pairing. So fast a quench leaves more disorder than a real glass has, and the composition may really crystallise or unmix.", "cell": "Number 2 of 6. One cell's values scatter about the glass's.", "atoms_in_the_cell": {"In": 6, "O": 66, "Si": 3, "Sn": 21, "W": 3}, "structure": {"method": "A learned potential's quench, last relaxed in r²SCAN+rVV10 by our DFT code.", "cubic_cell_side_angstrom": 10.863, "positions_angstrom": {"In": [[8.29, 1.0, 3.98], [2.84, 4.01, 5.56], [8.26, 8.5, 2.33], [2.61, 2.13, 2.79], [8.71, 4.15, 5.7], [5.39, 10.59, 3.75]], "O": [[1.25, 7.75, 8.26], [7.79, 8.49, 0.19], [9.82, 4.64, 7.51], [1.63, 0.53, 1.49], [10.28, 5.59, 10.2], [1.06, 3.54, 9.17], [7.54, 5.94, 6.27], [3.79, 9.34, 3.78], [7.41, 4.94, 10.79], [9.24, 7.89, 4.01], [7.37, 2.84, 6.73], [9.3, 7.35, 8.37], [1.87, 0.23, 6.21], [10.52, 10.6, 7.38], [3.59, 1.32, 10.48], [1.27, 5.29, 7.45], [6.07, 5.3, 2.66], [3.35, 10.3, 8.11], [2.95, 8.36, 6.12], [5.88, 7.84, 6.3], [1.75, 6.46, 4.6], [7.37, 10.14, 3.3], [10.38, 2.22, 7.76], [7.69, 2.35, 9.46], [3.66, 5.64, 6.63], [4.95, 10.54, 5.91], [6.33, 1.56, 4.24], [5.97, 8.21, 2.4], [1.94, 4.02, 3.6], [0.02, 8.28, 6.04], [4.32, 7.56, 8.58], [10.06, 10.38, 4.59], [5.06, 6.52, 0.49], [5.19, 3.27, 10.12], [1.26, 10.68, 9.48], [3.21, 2.73, 7.71], [5.11, 4.15, 5.22], [8.6, 6.53, 1.58], [0.94, 1.31, 3.89], [7.79, 3.92, 3.78], [10.21, 5.49, 5.09], [4.46, 3.25, 2.17], [8.36, 9.14, 6.21], [5.44, 1.35, 7.98], [9.43, 2.18, 5.17], [1.42, 8.72, 3.29], [9.37, 0.9, 2.17], [3.55, 2.11, 4.9], [8.96, 10.78, 10.09], [3.22, 7.08, 2.38], [10.39, 9.1, 1.74], [4.3, 0.67, 2.19], [4.41, 9.41, 10.85], [6.89, 6.82, 9.14], [1.0, 3.18, 6.22], [6.48, 9.42, 8.37], [2.05, 3.42, 0.68], [0.61, 6.56, 1.88], [3.49, 5.14, 9.58], [10.12, 2.27, 10.68], [1.83, 8.62, 0.58], [5.85, 4.54, 8.01], [6.55, 0.45, 0.31], [10.1, 4.18, 2.07], [7.18, 2.69, 1.49], [4.55, 6.77, 4.32]], "Si": [[0.91, 8.14, 1.8], [9.59, 8.89, 5.19], [0.35, 3.72, 7.67]], "Sn": [[0.19, 10.76, 2.72], [2.68, 10.38, 0.1], [7.57, 7.81, 7.42], [0.18, 1.28, 5.83], [5.19, 1.87, 0.83], [1.42, 9.63, 7.58], [8.4, 1.39, 0.45], [2.77, 6.44, 8.23], [5.55, 5.88, 6.03], [6.27, 9.5, 10.33], [5.82, 3.34, 3.63], [3.02, 3.13, 9.69], [8.58, 6.62, 10.34], [10.4, 0.8, 9.13], [5.58, 5.38, 9.83], [10.62, 6.53, 7.01], [0.2, 4.01, 0.22], [3.71, 1.08, 6.65], [0.47, 5.35, 3.45], [4.7, 9.09, 7.3], [8.03, 4.65, 1.9]], "W": [[2.92, 7.88, 4.33], [6.48, 2.75, 8.24], [4.99, 6.77, 2.27]]}}, "density": {"method": "The volume that VASP's r²SCAN+rVV10 gave after the learned potential's quench.", "known_error": "It was 4% from the measured density (root mean square) in 45 oxide glasses and dense films.", "g_per_cm3": 6.31}, "thermal_conductivity": {"method": "Calculated by the harmonic theory of Allen and Feldman, in r²SCAN+rVV10 without spin, by our plane-wave PAW DFT code. That relaxed the cell's atoms again at its volume, to 0.003 eV/Å, and found its force constants by perturbation theory, at 500 eV and Γ. They were interpolated to 4×4×4 wavevectors, with the long-ranged forces of the Born charges. A mode's diffusivity sums its couplings to the others by the heat flux, and we gave that sum's delta function a Gaussian's standard deviation of 1.1 meV, which is four spacings of the lower half of the modes. The modes have Bose–Einstein statistics, and the structure is frozen at every temperature. Anharmonicity, the long free paths of sound waves, any electrons' heat and a film's interfaces are left out.", "known_error": "It usually reads low, and it failed its check on films. For about 55 bulk oxide glasses at room temperature, it gave a median 0.8 of the measured value, and 0.65 to 1.1 for eight in ten. About a quarter of those were measured as diffusivities, which we multiplied by our own heat capacities. For 19 oxide and nitride films the median was 0.8 too, but that range was 0.5 to 1.6, and it predicted the changes between one laboratory's films no better than assuming none. In–Zn and In–Ga–Zn oxides read 0.45 to 0.75, and no oxide of Hf or Zr could be checked. Other temperatures are nearly unchecked, and the cold values can be much lower still, as Si₃N₄'s was at 100 K.", "at_300_k_w_per_m_k": 0.691, "along_x_y_and_z_at_300_k_w_per_m_k": [0.723, 0.699, 0.651], "by_temperature_w_per_m_k": {"100 K": 0.386, "150 K": 0.509, "200 K": 0.592, "250 K": 0.65, "300 K": 0.691, "400 K": 0.742, "500 K": 0.77, "600 K": 0.787}}, "dielectric_response": {"method": "Perturbation theory in r²SCAN+rVV10 by our DFT code, on a shifted 2×2×2 mesh, with the ions' part from the harmonic modes at Γ. One soft mode can dominate that part in a cell.", "known_error": "These weren't themselves checked against measurements. In 356 oxide cells both constants were a median 2% above those of a method in VASP, whose static constant erred by about 25% against measured oxides. That one was 1.6 to 1.8 times too high for five of nine films with much La or Zr, and only 0.4 to 0.6 of the four highest measured constants, those of Nb₂O₅, SrTa₂O₆, LaLuO₃ and a bismuth borate.", "electronic_dielectric_constant": 4.09, "static_dielectric_constant": 15.5, "mean_born_charges_e": {"In": 3.51, "O": -2.03, "Si": 3.5, "Sn": 4.12, "W": 5.31}}, "run_times": ["r²SCAN+rVV10 relaxation, perturbation theory with a field and Allen–Feldman sums in our DFT code (99 atoms): 676 s on 16 vCPUs (Intel Xeon)."]}